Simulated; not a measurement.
{"formula": "Cd3Te2Se", "space_group": "Cc", "property": "point defect", "of": {"defect": "Te on Se's site"}, "method": {"name": "r²SCAN+rVV10 supercell at one k-point, searched from several starting structures in PBEsol, corrected for its size, and set against HSE06's band edges", "program": "VASP 6.6.1, with our DFT code for the band edges and the permittivity, and pydefect 0.10.1 for the correction"}, "notes": ["Charges from +2 to −2 were calculated, in a supercell of 48 atoms whose images lie 11.9 Å apart. There, at one mean-value k-point, away from Γ, VASP relaxed 15 defect structures with PBEsol, and then, with r²SCAN+rVV10, the best at each charge that the defect held. A relaxation stops, often at its first step in the second functional, once it is predicted to gain under 4 meV more in the first or 8 meV in the second, and that gain is counted. One that runs out of steps may have up to 50 meV left. The size correction (after Kumagai and Oba) uses a static permittivity of 10.4.", "An electron that might trap itself beside it wasn't sought. Only the nearest neighbours are listed, so longer bonds may be left out.", "The remaining notes are on the crystal's structure and ground state.", "Without spin–orbit coupling, a narrow gap in r²SCAN+rVV10 of a compound of Sb, Te, Hg or Tl can be too wide as well as too narrow.", "With spin–orbit coupling a gap in r²SCAN+rVV10 is usually too narrow, so it needn't be nearer the real one than the gap without."], "values": {"host_band_gap_eV": 1.47, "stable_charges": [0], "transition_levels": [], "formation_energy_with_fermi_level_at_valence_band_top_eV": {"0": 0.04}, "formation_energy_with_fermi_level_in_mid_gap_eV": 0.04, "growth_for_these_energies": {"favours_the_defect": "most", "chemical_potentials_from_elements_at_0_K_eV": {"Te": 0.0, "Se": -0.42}, "in_equilibrium_with": ["the phases into which the crystal would decompose, in its place", "solid CdSe from the Materials Project", "solid CdTe from the Materials Project"]}}, "structure": {"cell": {"a": 7.808, "b": 13.531, "c": 7.801, "beta": 109.37}, "sites": [["Cd", "4a", 0, 0.0756, 0], ["Cd", "4a", 0.0038, 0.2404, 0.5182], ["Cd", "4a", 0.0236, 0.4164, 0.0196], ["Te", "4a", 0.3831, 0.0846, 0.1373], ["Te", "4a", 0.3844, 0.2533, 0.6368], ["Se", "4a", 0.3839, 0.42, 0.138]], "relaxed_in": "r²SCAN+rVV10", "starting_structure": "a calculated one from the Alexandria database"}, "ground_state": {"method": "r²SCAN+rVV10", "program": "our DFT code", "energy_above_hull_meV_per_atom": 7, "magnetic_order": "none"}, "notes_on_the_results": {"notes": ["Aligned by the mean electrostatic potential, HSE06's valence-band top lies 0.23 eV below r²SCAN+rVV10's, and its conduction-band bottom 0.21 eV above r²SCAN+rVV10's, whose gap is 1.03 eV with the supercell's settings. These values leave out spin–orbit coupling, which narrows the ground state's gap by 0.21 eV. Unless it is said below, a deep level stays put while those edges move, so its depth changes by that edge's shift.", "The defect is neutral at every Fermi level, with no level in the gap.", "At a charge of 0, it has 4 Cd at 2.79 Å, where Se had 4 Cd at 2.66 Å.", "These energies put the crystal 7 meV per atom above its competing phases of other formulas, which is within the functional's error, so it is taken as level with them, which narrows the chemical potentials' range or fixes them."], "on_the_method": {"known_error": "This sort of defect wasn't checked systematically, but donors' levels deeper than 0.1 eV were 0.4 eV from measured ones on average, and anion vacancies' 0.6 eV; formation energies were 0.5 eV off for Schottky and Frenkel pairs, nearly all in halides, and a like calculation of neutral oxygen vacancies was 0.8 eV off."}}, "run_times": {"this_property": ["Our DFT code, r²SCAN single point, 2 runs (12 atoms): 49 s (3×3×3 k-mesh) and 52 s (108 k-points) on 4 vCPUs.", "Our DFT code, r²SCAN single point with band energies, 2 runs (12 atoms, 3×3×3 k-mesh): 15 s (bands at 5 k-points) and 65 s (bands at 80 k-points) on 4 vCPUs.", "Our DFT code, HSE06 single point (12 atoms, 36 k-points): 3.1 min on 16 vCPUs (AMD EPYC).", "Our DFT code, r²SCAN single point with band energies (12 atoms, 60 k-points, bands at 4 k-points): 60 s on 4 vCPUs (Intel Xeon Platinum 8259CL).", "Our DFT code, r²SCAN DFPT Γ-point phonons, permittivity and Born charges with their ground state (12 atoms, 4×4×4 k-mesh, 6×6×6 k-mesh for the density and further k-points of its own for the field's response): 17 s on one H100 GPU.", "pydefect, finite-size charge corrections, 12 runs: 2 to 3 s each on 4 vCPUs, summing to 28 s.", "Its runs, timed or not, include those on the perfect crystal, and any on an element, but not those behind its hull of competing phases."]}}